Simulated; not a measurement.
{"formula": "La2PdInO6", "space_group": "P2_1/c", "property": "orbital make-up of the electronic states", "method": {"name": "r²SCAN, with Löwdin's projections of the states", "program": "our DFT code", "known_error": "In our tests on 61 crystals, our DFT code and VASP agreed within 0.05 eV on a centre and 1 point on a share nine times in ten, but another choice of orbitals often changes a share by 10 to 60% of itself, and typically moves a centre by 0.1 eV, or by 0.3 for an early metal's d and 0.7 for a metal's p."}, "notes": ["Our DFT code projects the states on free atoms' orbitals, made orthogonal by Löwdin's method, and our own script averages over energy, so counts and shares are approximate.", "A shell's centre is the mean energy of the middle 80% of its filled states, over all its element's atoms, and its marks are the means around their 10% and 90% points. Its count includes its share of the bonds, so a formally empty shell has one too.", "What a shell has below the lowest energy that is counted, as in the 2s bands of N, O and F, is left out, so its count can be short.", "Energies are from the valence-band top, and states are counted down to −12 eV, or −17 for In 5s. A shell may have gaps between its marks, so its centre is a mean and needn't be a level. Weight in a distant band can pull a mark far out, and the centre too.", "The shares of the highest filled and the lowest empty state are means over any states that are degenerate with them. Those within 0.3 eV can differ, since a flatter band nearby can outweigh that state.", "The rest of the states lies in shells that aren't named, such as most elements' outer s, or in no orbital, as between the atoms. Most metals' empty p shells aren't projected on, so their neighbours' counts and shares take in part of that weight.", "The d shell of La is wide enough to take in part of the neighbours' states, so its weight in the filled states can be too high.", "The f shell of La is empty in the free atom, so its count is mixed in from other states, and its weight in the filled states depends much on the projection.", "These states are calculated without spin–orbit coupling, which would split In 5p.", "The remaining notes are on the crystal's structure and ground state.", "r²SCAN can choose the wrong magnetic order, or give one to a crystal that really has none."], "caution": "The crystal's structure or ground state is in some doubt; see the notes after the results.", "values": {"filled_shells": {"La 5d": {"electrons_per_atom": 1.1, "centre_eV": -3.64, "lower_mark_eV": -5.6, "upper_mark_eV": -1.9}, "La 4f": {"electrons_per_atom": 0.2, "centre_eV": -2.73, "lower_mark_eV": -4.8, "upper_mark_eV": -1.4}, "Pd 4d": {"electrons_per_atom": 8.2, "centre_eV": -3.39, "lower_mark_eV": -5.6, "upper_mark_eV": -1.0}, "In 5s": {"electrons_per_atom": 0.5, "centre_eV": -6.19, "lower_mark_eV": -7.0, "upper_mark_eV": -2.7}, "In 5p": {"electrons_per_atom": 0.7, "centre_eV": -4.31, "lower_mark_eV": -5.8, "upper_mark_eV": -2.1}, "O 2p": {"electrons_per_atom": 4.8, "centre_eV": -3.14, "lower_mark_eV": -5.4, "upper_mark_eV": -1.5}}, "shares_within_0.3_eV_of_the_valence_band_top_percent": {"O 2p": 49, "Pd 4d": 39, "La 5d": 2, "In 5s": 1, "In 5p": 1, "La 4f": 1, "the rest": 7}, "shares_within_0.3_eV_of_the_conduction_band_bottom_percent": {"Pd 4d": 46, "O 2p": 36, "In 5s": 4, "La 5d": 2, "La 4f": 1, "In 5p": 1, "the rest": 9}, "shares_of_the_highest_filled_state_percent": {"O 2p": 50, "Pd 4d": 38, "La 5d": 2, "In 5s": 2, "La 4f": 1, "the rest": 7}, "shares_of_the_lowest_empty_state_percent": {"Pd 4d": 47, "O 2p": 33, "In 5s": 7, "La 5d": 2, "La 4f": 1, "the rest": 10}}, "structure": {"cell": {"a": 5.65, "b": 6.06, "c": 9.756, "beta": 125.12}, "sites": [["La", "4e", 0.2324, 0.0683, 0.7511], ["Pd", "2a", 0, 0, 0], ["In", "2d", 0.5, 0, 0.5], ["O", "4e", 0.1397, 0.1851, 0.4418], ["O", "4e", 0.2497, 0.6895, 0.4495], ["O", "4e", 0.35, 0.0374, 0.2411]], "relaxed_in": "r²SCAN", "starting_structure": "a calculated one from the Alexandria database"}, "ground_state": {"method": "r²SCAN", "program": "our DFT code", "energy_above_hull_meV_per_atom": 61, "magnetic_order": "antiferromagnetic"}, "notes_on_the_results": {"notes": ["The remaining notes are on the crystal's structure and ground state.", "Without a U, the gap in r²SCAN of a compound with moments on an open d shell can be several times too narrow."]}, "run_times": {"this_property": ["Our DFT code, r²SCAN single point with density of states (40 atoms, 4×4×4 k-mesh, 7×7×7 k-mesh for the density of states, spin-polarised): 4.9 min on 16 vCPUs (AMD EPYC)."]}}